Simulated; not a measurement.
{"formula": "Eu3OsO7", "space_group": "Cmcm", "property": "Mössbauer parameters", "of": {"nucleus": "151Eu"}, "method": {"name": "r²SCAN", "program": "dft", "known_error": "In our tests its isomer shifts missed 26 measured ones by 1.3 mm/s on average, of a range of 14."}, "notes": ["The parameters are for atoms at rest. Velocities are for the γ ray of 21.54 keV. The coupling is eQVzz, for the ground level's tabulated quadrupole moment Q of +903 mb (Stone, IAEA, INDC(NDS)-0833, 2021). A site's number counts its element's sites in the structure's order.", "The isomer shift is against EuF₃, from the density at the nucleus by a straight line that is fitted to the measured shifts of 26 sites. It spreads the shifts of Eu(II) about half as widely again as they are measured. For Eu(III) it has held only in oxides and a fluoride. Beside Cl and Br, r²SCAN left that ion partly divalent, and its shift 4 mm/s too low. We haven't compared this nucleus's calculated couplings with measured ones.", "Spin–orbit coupling is left out, which can move the gradients at and beside Eu and Os. In our tests it moved some heavy elements' by next to nothing, and Bi's in Bi₂Se₃ by over half.", "The gradients are those of the magnetic state, whose order, uneven filling of the orbitals or slight distortion can give a site a gradient or an asymmetry that the structure's symmetry forbids.", "In a metal, Eu that is really trivalent or of intermediate valence can come out too nearly divalent, with a shift that is several mm/s too low.", "The remaining notes are on the crystal's structure and ground state.", "r²SCAN can make the volume of a compound of divalent Eu 5% too small. It also binds trivalent Eu too weakly, by about 0.6 eV for each Eu atom beyond its usual error, in our test against measurement.", "The magnetic orders were compared without spin–orbit coupling, which is strong on Os, and can change which is lowest.", "r²SCAN can give a metal moments that are too large, or that the real one lacks, and can choose the wrong order."], "caution": "The crystal's structure or ground state is in some doubt; see the notes after the results.", "values": {"sites": {"Eu1": {"isomer_shift_mm_per_s": -1.3, "quadrupole_coupling_mm_per_s": null}, "Eu2": {"isomer_shift_mm_per_s": 0.2, "quadrupole_coupling_mm_per_s": null}}, "mean_isomer_shift_mm_per_s": -0.3}, "structure": {"cell": {"a": 10.776, "b": 7.33, "c": 7.495}, "sites": [["Eu", "4a", 0, 0, 0], ["Eu", "8g", 0.2288, 0.2971, 0.25], ["Os", "4b", 0, 0.5, 0], ["O", "4c", 0, 0.4285, 0.25], ["O", "8g", 0.1318, 0.0263, 0.25], ["O", "16h", 0.1252, 0.3122, 0.5359]], "relaxed_in": "r²SCAN", "starting_structure": "a calculated one from the Materials Project"}, "ground_state": {"method": "r²SCAN", "program": "dft", "energy_above_hull_meV_per_atom": 0, "magnetic_order": "ferrimagnetic", "kind_of_order_is_decided_in_this_method": false}, "notes_on_the_results": {"notes": ["At Eu1 the calculation gives a quadrupole coupling eQVzz of −21.53 to +25.39 mm/s, from Vzz = −17.1 to +20.2 and η = 0.79 to 0.96, with Vzz in 10²¹ V/m².", "At Eu2 the calculation gives a quadrupole coupling eQVzz of +19.13 mm/s, from Vzz = +15.2 at 56° to its shortest bond (to O) and η = 0.56, with Vzz in 10²¹ V/m².", "No quadrupole coupling is given as a value, since the f shell isn't half full, and this calculation can't be relied on for which of its orbitals are filled.", "No hyperfine field is given, since in our tests at Eu and Gd its contact part was 3 to 8 times the whole measured field.", "The remaining notes are on the crystal's structure and ground state.", "Its Eu has a moment of about 6 μB, which marks it as trivalent, or nearly so. The real trivalent ion has no moment in its ground state, since its orbital moment, which is left out here, cancels its spin. r²SCAN also puts its one empty majority-spin 4f level at or just above the Fermi level, which closes any real gap or makes it far too narrow.", "The magnetic order is undecided, since the lowest states are too close to rank with confidence.", "In its magnetic order, a distortion shifts atoms by up to 0.02 Å, which is averaged out in the structure that is given.", "r²SCAN puts europium's filled 4f states too high, which often closes a gap, and then makes its magnetic order unreliable. In that functional the crystal's electrons nearly fill whole bands, so the real one may well be a semiconductor."]}, "run_times": {"this_property": ["r²SCAN single point with electric field gradients, 2 runs (22 atoms, spin-polarised): 3.3 min (300 k-points) and 7.0 min (700 k-points) on 16 vCPUs (AMD EPYC)."]}}